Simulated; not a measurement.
{"formula": "Rb2PdSe2", "space_group": "Immm", "property": "effective masses", "method": {"name": "r²SCAN+rVV10 without spin–orbit coupling or phonons, as the bare bands' conductivity masses, averaged over each edge's carriers at 300 K", "program": "The DFT code and BoltzTraP2 26.3.1", "known_error": "In our tests against HSE06 with spin–orbit coupling, r²SCAN's mean masses were 8% off for the electrons of 12 semiconductors and 13% off for the holes of nine, which were mostly too light."}, "notes": ["A carrier's mass is the harmonic mean over directions.", "The distance to the next band is the least at one k-point, among the states within 0.1 eV of the edge.", "Coordinates of k are in the reciprocal axes of the conventional cell.", "The remaining notes are on the crystal's structure and ground state.", "The gap in r²SCAN+rVV10 is typically 20 to 30% too narrow, by our tests."], "caution": "The crystal's structure or ground state is in some doubt; see the notes after the results.", "values": {"electron_mass_mₑ": 0.71, "electron_masses_by_direction_mₑ": {"along a": 0.42, "along b": 0.59, "along c": 9.3}, "electron_density_of_states_mass_mₑ": 2.6, "effective_density_of_conduction_states_at_300_K_per_cm3": 1.1e+20, "conduction_bottom_at": "near k = (0.26, 0.52, 0.04)", "distance_to_the_next_conduction_band_eV": 2.6, "hole_mass_mₑ": 1.5, "hole_masses_by_direction_mₑ": {"along a": 0.73, "along b": 1.8, "along c": 20}, "hole_density_of_states_mass_mₑ": 5.0, "effective_density_of_valence_states_at_300_K_per_cm3": 2.8e+20, "valence_top_at": "Γ", "distance_to_the_next_valence_band_eV": 0.24}, "structure": {"cell": {"a": 3.786, "b": 7.589, "c": 10.032}, "sites": [["Rb", "4i", 0, 0, 0.3054], ["Pd", "2b", 0, 0.5, 0.5], ["Se", "4g", 0, 0.2147, 0]], "relaxed_in": "r²SCAN+rVV10", "starting_structure": "a calculated one from the Materials Project"}, "ground_state": {"method": "r²SCAN+rVV10", "program": "dft", "energy_above_hull_meV_per_atom": 0, "magnetic_order": "none"}, "notes_on_the_results": {"notes": ["The remaining notes are on the crystal's structure and ground state.", "Learned potentials relaxed some other structures of this formula and put them higher, and DFT didn't calculate them, so one may still be lower."]}, "run_times": {"this_property": ["r²SCAN+rVV10 single point with band energies, 3 runs (5 atoms, 72 k-points): from 6 s (bands at 77 k-points) to 8 s (bands at 112 k-points) on 4 vCPUs (AMD EPYC), summing to 20 s.", "r²SCAN+rVV10 single point with band energies, 4 runs (5 atoms, 72 k-points): from 5 s (bands at 247 k-points) to 9 s (bands at 320 k-points) on 16 vCPUs (AMD EPYC), summing to 27 s.", "BoltzTraP2, band interpolation and Boltzmann transport (5 atoms, 3 bands, 685 irreducible k-points): 38 s on 4 vCPUs (AMD EPYC).", "Together these used 11 vCPU-minutes."]}}